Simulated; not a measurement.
{"formula": "Co2MnSe6", "space_group": "C2/m", "property": "orbital make-up of the electronic states", "method": {"name": "r²SCAN+rVV10, with Löwdin's projections of the states", "program": "our DFT code", "known_error": "In our tests on 61 crystals, our DFT code and VASP agreed within 0.05 eV on a centre and 1 point on a share nine times in ten, but another choice of orbitals often changes a share by 10 to 60% of itself, and typically moves a centre by 0.1 eV, or by 0.3 for an early metal's d and 0.7 for a metal's p."}, "notes": ["Our DFT code projects the states on free atoms' orbitals, made orthogonal by Löwdin's method, and our own script averages over energy, so counts and shares are approximate.", "A shell's centre is the mean energy of the middle 80% of its filled states, over all its element's atoms, and its marks are the means around their 10% and 90% points. Its count includes its share of the bonds, so a formally empty shell has one too.", "Energies are from the Fermi level, and states are counted down to −12 eV, or −17 for Se 4p. A shell may have gaps between its marks, so its centre is a mean and needn't be a level. Weight in a distant band can pull a mark far out, and the centre too.", "Densities of states are of both spins, and are converged to about 5%, except beside narrow peaks and in dips. Those at the Fermi level are averaged over about 0.1 eV, so beside a steep edge they take in its tail.", "The rest of the states lies in shells that aren't named, such as most elements' outer s, or in no orbital, as between the atoms. Most metals' empty p shells aren't projected on, so their neighbours' counts and shares take in part of that weight.", "These states are calculated without spin–orbit coupling, which would split Se 4p.", "The remaining notes are on the crystal's structure and ground state.", "Without a U, r²SCAN+rVV10 can turn an insulating sulfide or selenide with moments into a metal, as r²SCAN did GaV₄S₈ in our tests, though most such metals had no gap in HSE06 either.", "r²SCAN+rVV10 can give a metal moments that are too large, or that the real one lacks, and can choose the wrong order."], "caution": "The crystal's structure or ground state is in some doubt; see the notes after the results.", "structure": {"cell": {"a": 11.707, "b": 3.422, "c": 9.711, "beta": 116.36}, "sites": [["Co", "4i", 0.3402, 0, 0.6726], ["Mn", "2a", 0, 0, 0], ["Se", "4i", 0.0062, 0, 0.2562], ["Se", "4i", 0.3167, 0, 0.4191], ["Se", "4i", 0.3336, 0, 0.9124]], "relaxed_in": "r²SCAN+rVV10", "starting_structure": "a calculated one from the Alexandria database"}, "values": {"filled_shells": {"Co 3d": {"electrons_per_atom": 7.7, "centre_eV": -1.75, "lower_mark_eV": -3.8, "upper_mark_eV": -0.6}, "Mn 3d": {"electrons_per_atom": 5.4, "centre_eV": -3.32, "lower_mark_eV": -4.9, "upper_mark_eV": -1.6}, "Se 4p": {"electrons_per_atom": 4.4, "centre_eV": -3.29, "lower_mark_eV": -5.5, "upper_mark_eV": -0.9}}, "states_at_the_fermi_level_per_eV_per_atom": 0.38, "mean_states_per_eV_per_atom_in_ranges_from_the_fermi_level": {"−1.5 to 0 eV": 1.01, "−0.3 to 0 eV": 0.43, "0 to 0.3 eV": 0.37, "0 to 1.5 eV": 0.42}, "shares_at_the_fermi_level_percent": {"Se 4p": 61, "Co 3d": 33, "Mn 3d": 4, "the rest": 3}, "states_at_the_fermi_level_per_eV_per_atom_of_its_element": {"Co 3d": 0.56, "Mn 3d": 0.13, "Se 4p": 0.34}}, "ground_state": {"method": "r²SCAN+rVV10", "program": "our DFT code", "energy_above_hull_meV_per_atom": 58, "magnetic_order": "antiferromagnetic", "kind_of_order_is_decided_in_this_method": false}, "notes_on_the_results": {"notes": ["Within 1.5 eV of the Fermi level the density of states, per eV and atom and averaged over about 0.1 eV, is highest (1.76) at −0.95 eV. It stays above half of that from −1.33 to −0.48 eV. Within 1.5 eV of the Fermi level it is lowest (0.21) at +0.65 eV.", "The remaining notes are on the crystal's structure and ground state.", "The magnetic order is undecided, since the lowest states are too close to rank with confidence.", "A non-collinear magnetic order, of which none was calculated, is likely to be lower.", "In its magnetic order, a distortion shifts atoms by up to 0.03 Å, which is averaged out in the structure that is given."]}, "run_times": {"this_property": ["Our DFT code, r²SCAN+rVV10 single point with density of states (36 atoms, 72 k-points, 528-point k-mesh for the density of states, spin-polarised): 13 min on 16 vCPUs (AMD EPYC)."]}}